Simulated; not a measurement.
{"formula": "AuTeI", "space_group": "P2_1/c", "property": "relaxed structure and ground state", "method": {"name": "optB86b-vdW", "program": "VASP 6.6.1", "in_general": "The crystal is relaxed with density functional theory in VASP, a plane-wave PAW code, using optB86b-vdW, a nonlocal van der Waals functional, with spin. DFT starts from a learned potential's guess (PET-MAD or PET-OMat) where that lies near the starting structure, and from the starting structure too where the guess goes far. A few collinear magnetic orders are tried wherever a moment survives, and the relaxation keeps the starting symmetry unless such an order lowers it. All this is at 0 K, for perfectly ordered crystals, without zero-point energy, spin–orbit coupling or a Hubbard U. VASP gives the energies, forces and stresses, and our own optimiser moves the atoms and the cell, with the stress corrected for the finite cutoff.", "caveats": ["Spin–orbit coupling, which is left out, may narrow this gap. In our tests on 207 iodides, pooled over methods from PBE and r²SCAN to hybrids and G₀W₀, it took 0.2 eV off the gap in the median, and up to 0.5."]}, "values": {"volume_Å3_per_atom": 32.59, "density_g_per_cm3": 7.67, "formation_energy_eV_per_atom": -0.086, "band_gap_eV": 0.81, "least_direct_gap_eV": 0.85, "magnetic_order": "none"}, "structure": {"cell": {"a": 7.184, "b": 7.631, "c": 7.403, "beta": 105.51}, "sites": [["Au", "4e", 0.0302, 0.1378, 0.2677], ["Te", "4e", 0.1832, 0.6355, 0.9871], ["I", "4e", 0.3259, 0.0882, 0.109]], "relaxed_in": "optB86b-vdW", "starting_structure": "a measured one from the Crystallography Open Database", "before_relaxation": {"space_group": "P2_1/c", "cell": {"a": 7.313, "b": 7.624, "c": 7.255, "beta": 106.26}, "sites": [["Au", "4e", 0.0346, 0.1395, 0.263], ["Te", "4e", 0.172, 0.6301, 0.991], ["I", "4e", 0.3242, 0.0857, 0.1108]]}}, "measured": ["Measured at an unlisted temperature: a = 7.313 Å, b = 7.624 Å, c = 7.255 Å and β = 106.26° (Fenner and Mootz, Journal of Solid State Chemistry, 1978; COD 1510182). The relaxed volume is 0.7% larger. In the measured cell, the relaxed fractional coordinates put every atom within 0.11 Å of its measured place. One Te atom's nearest Te in the measured crystal lies at 3.23 Å, and in the relaxed one those two lie 3.39 Å apart. Either the calculation or the measurement may be at fault, since published coordinates are often much less sure than the cell."], "notes_on_the_results": {"notes": ["Relaxed AuTeI: space group P2_1/c, 12 atoms in the primitive cell, 32.59 Å³ per atom, 7.67 g/cm³", "Neighbours: Au has 3 Te (1 at 2.67, 1 at 2.69 and 1 at 2.71 Å) and 2 I at 2.72 and 3.52 Å [AuTe₃I square, angles 79 to 99°; 1 more I at 3.67 Å]. Te has 3 Au (1 at 2.67, 1 at 2.69 and 1 at 2.71 Å). I has 2 Au at 2.72 and 3.52 Å (81° apart). The shortest Au–Au distance is 3.84 Å.", "The strongest bonds, judged by their lengths, form layers, and the shortest contact between those is I–I at 3.58 Å.", "DFT ends in this structure both from the starting structure and from a learned potential's guess.", "Formation energy: −0.086 eV per atom, from fcc Au (space group Fm-3m), trigonal Te (space group P3_121) and solid I₂ (space group Cmce).", "Magnetism: no moments survive from a start with parallel spins.", "Band gap (optB86b-vdW): 0.81 eV, indirect, from the zone-boundary point k = (0.5, 0, 0) to a point near k = (0.48, 0.08, −0.31). At their nearest, the two edges' k-points lie 0.29 Å⁻¹ apart. The least direct gap is 0.85 eV, at the zone-boundary point k = (0.5, 0, 0). Spin–orbit coupling, which is left out, may narrow this gap. In our tests on 207 iodides, pooled over methods from PBE and r²SCAN to hybrids and G₀W₀, it took 0.2 eV off the gap in the median, and up to 0.5. Here k is in the reciprocal axes of the conventional cell."]}, "run_times": {"this_calculation": ["VASP, optB86b-vdW single point, 4 runs (12 atoms): from 73 s (16 k-points, spin-polarised, light settings) to 3.0 min (64 k-points) on 16 vCPUs, summing to 8.5 min.", "The learned potential PET-OMat, finite-difference Hessian to precondition DFT's relaxation, 5 runs (12 atoms): 9 to 12 s each on 4 vCPUs (AMD EPYC), summing to 53 s.", "VASP, optB86b-vdW relaxation, 5 runs (12 atoms): from 2.9 min (16 k-points, 3 steps) to 9.0 min (16 k-points, 9 steps) on 16 vCPUs, summing to 29 min.", "VASP, optB86b-vdW single point with band energies (12 atoms, 48 k-points, bands at 209 k-points): 9.3 min on 16 vCPUs (AMD EPYC).", "Together these used 13 vCPU-hours."]}}